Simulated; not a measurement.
{"formula": "MnNi14Ir", "space_group": "Amm2", "property": "Bader charges", "method": {"name": "r²SCAN, with Bader's analysis of the density", "program": "our DFT code", "known_error": "In our tests on over 100 crystals, our DFT code's and VASP's mean charges of an element differed by 0.01 e in the median, and by about 0.3 e at most, in perchlorates, where our DFT code's match a calculation with all the electrons."}, "notes": ["Sites are numbered by element in the order of the structure's list, and are given only where an element's atoms differ by 0.05 e or more.", "A Bader charge is not an oxidation state: in a salt it's usually smaller, and in an alloy it also counts how the atoms share the space.", "Our own script averages the atoms' charges, and gives any maximum of the density on a bond between two like atoms of a non-metal or metalloid to those atoms.", "Electrons between the atoms, as in an electride, count as an atom's unless the density has a maximum there.", "The values leave out spin–orbit coupling.", "The remaining notes are on the crystal's structure and ground state.", "r²SCAN can give a metal moments that are too large, or that the real one lacks, and can choose the wrong order."], "structure": {"cell": {"a": 8.157, "b": 4.998, "c": 8.642}, "sites": [["Mn", "2a", 0, 0, 0], ["Ni", "2b", 0.5, 0, 0.1664], ["Ni", "2b", 0.5, 0, 0.6658], ["Ni", "4c", 0.2527, 0, 0.3317], ["Ni", "4c", 0.2539, 0, 0.8331], ["Ni", "4d", 0, 0.2499, 0.7488], ["Ni", "4e", 0.5, 0.2517, 0.9148], ["Ni", "8f", 0.2557, 0.2484, 0.0835], ["Ir", "2a", 0, 0, 0.4982]], "relaxed_in": "r²SCAN", "starting_structure": "a calculated one from the Alexandria database"}, "values": {"mean_charges_e": {"Mn": 0.75, "Ni": 0.0, "Ir": -0.73}, "charges_of_unlike_sites_e": {"Ni1": -0.05, "Ni2": 0.01, "Ni3": 0.06, "Ni4": 0.0, "Ni5": -0.04, "Ni6": -0.02, "Ni7": 0.0}, "mean_basin_volumes_Å3": {"Mn": 9.5, "Ni": 10.8, "Ir": 16.1}}, "ground_state": {"method": "r²SCAN", "program": "our DFT code", "energy_above_hull_meV_per_atom": 40, "magnetic_order": "ferromagnetic"}, "run_times": {"this_property": ["Our DFT code, r²SCAN single point with Bader charges (16 atoms, 1,200 k-points, spin-polarised): 5.3 min on 16 vCPUs (Intel Xeon)."]}}